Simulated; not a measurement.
{"formula": "ZnFe2(PO4)2", "space_group": "C2/c", "property": "band gap", "method": {"name": "HSE06, without phonons or spin–orbit coupling", "program": "dft", "known_error": "In our tests on 44 magnetic insulators of 3d metals, HSE06 missed the measured gap, mostly an edge of absorption, by 0.7 eV on average, and was usually too wide."}, "notes": ["Whether the gap is direct is judged in the zone of the magnetic cell, which is twice as large as the crystal's primitive cell and folds its bands.", "Excitations within a partly filled d shell can absorb light far below this gap.", "The remaining notes are on the crystal's structure and ground state.", "r²SCAN+U can choose the wrong magnetic order, or give one to a crystal that really has none."], "structure": {"cell": {"a": 16.097, "b": 4.821, "c": 17.032, "beta": 117.88}, "sites": [["Zn", "8f", 0.2383, 0.0714, 0.1621], ["Fe", "4a", 0, 0, 0], ["Fe", "4e", 0, 0.6913, 0.25], ["Fe", "8f", 0.1245, 0.4447, 0.9609], ["P", "8f", 0.1008, 0.4753, 0.6345], ["P", "8f", 0.1604, 0.0566, 0.3811], ["O", "8f", 0.0126, 0.4806, 0.6485], ["O", "8f", 0.0748, 0.3409, 0.0519], ["O", "8f", 0.1062, 0.0504, 0.7864], ["O", "8f", 0.1098, 0.0071, 0.4378], ["O", "8f", 0.1199, 0.1792, 0.6129], ["O", "8f", 0.1784, 0.3746, 0.3821], ["O", "8f", 0.1883, 0.403, 0.2133], ["O", "8f", 0.2444, 0.3996, 0.077]], "relaxed_in": "r²SCAN+U (U = 2.5 eV on Fe)", "starting_structure": "a calculated one from the Materials Project"}, "values": {"band_gap_eV": 3.26, "gap_type": "direct", "least_direct_gap_eV": 3.26, "sizes_of_the_largest_moments_within_atomic_spheres_μB": {"Fe": 3.44}}, "ground_state": {"method": "r²SCAN+U", "program": "dft", "energy_above_hull_meV_per_atom": 37, "band_gap_eV": 2.6, "magnetic_order": "antiferromagnetic"}, "notes_on_the_results": {"notes": ["The remaining notes are on the crystal's structure and ground state.", "The crystal's relaxation began in space group C2 with 52 atoms in the primitive cell, and ended within 0.03 Å of the higher symmetry of space group C2/c."]}, "run_times": {"this_property": ["HSE06 single point (104 atoms, 4 k-points, spin-polarised): 3.0 min on 32 vCPUs (AMD EPYC)."]}}